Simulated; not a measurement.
{"formula": "NbO2", "space_group": "I4_1/a", "property": "core-level shift in X-ray photoemission", "of": {"line": "Nb 3d", "reference": "niobium, in space group 229"}, "method": {"name": "r²SCAN without spin–orbit coupling, with a core electron taken out of one atom in a supercell of 144 atoms, and the valence electrons relaxed (ΔSCF). Our own script subtracts the reference crystal's result", "program": "VASP 6.6.1, with our DFT code and pydefect 0.10.1 for a charged supercell's images", "known_error": "In our tests on 16 lines of oxides with a gap, 11 shifts were 0.4 to 1.5 eV above the measured ones, by 1.1 on average, and the others, which were Ti's and those of the narrow-gap Bi₂O₂Se, were up to 0.8 below them."}, "notes": ["The hole leaves the supercell charged. The screening part includes a correction of +0.18 eV for its periodic images, with the electrons' permittivity of 9.6 to 9.8 that our DFT code gives in r²SCAN.", "Counted from the valence band's top, as the known error's measurements of such crystals are too, a shift tells as much of that top as of the atom's charge. Counted from the Fermi level, as most spectra are, the line would lie higher by up to that top's real distance from the conduction band. The top is r²SCAN's, whose error differs between kinds of state, so a small shift between two crystals with unlike tops may be the functional's.", "The sites of Nb are numbered as the structure lists them, and a value without a site is the mean over its atoms.", "A positive shift is a higher binding energy than the reference's. The initial-state part is from the level's depth in the ground state, and the screening part is positive where the hole is screened less well than in the reference. Satellites, vibrations and surfaces are left out.", "The level's depth is from the crystal's own cell, and the screening part from two runs of the supercell with the same settings, with the hole and without. There the hole's atom is a species of its own, and the others may have softer PAW files.", "The reference was calculated at its measured structure."], "values": {"binding_energy_from_the_valence_band_top_eV": 205.06, "binding_energy_shift_eV": 2.76, "initial_state_part_eV": 2.09, "screening_part_eV": 0.68, "binding_energy_from_the_valence_band_top_by_site_eV": {"Nb1": 205.09, "Nb2": 205.04}, "binding_energy_shift_by_site_eV": {"Nb1": 2.79, "Nb2": 2.74}, "initial_state_part_by_site_eV": {"Nb1": 2.07, "Nb2": 2.11}, "screening_part_by_site_eV": {"Nb1": 0.72, "Nb2": 0.63}, "counted_from": "the valence band's top", "reference_counted_from": "the Fermi level"}, "structure": {"origin_choice": 2, "cell": {"a": 13.728, "c": 5.99}, "sites": [["Nb", "16f", 0.114, 0.1245, 0.4736], ["Nb", "16f", 0.1251, 0.3845, 0.2205], ["O", "16f", 0.0127, 0.3743, 0.9899], ["O", "16f", 0.0258, 0.3757, 0.5031], ["O", "16f", 0.125, 0.0129, 0.2573], ["O", "16f", 0.125, 0.0239, 0.7486]], "relaxed_in": "r²SCAN", "starting_structure": "a measured one from the Crystallography Open Database"}, "ground_state": {"method": "r²SCAN", "program": "our DFT code", "energy_above_hull_meV_per_atom": 0, "magnetic_order": "none"}, "notes_on_the_results": {"notes": ["The remaining notes are on the crystal's structure and ground state.", "At its size, the gap in r²SCAN is typically 20 to 40% too narrow, by our tests, and can be under half the real one."]}, "run_times": {"this_property": ["Our DFT code, r²SCAN DFPT permittivity and Born charges with their ground state (48 atoms, 81 k-points, 81-point k-mesh for the density and further k-points of its own for the field's response): 63 s on 16 vCPUs (AMD EPYC).", "pydefect, image-charge correction: 1 s on 4 vCPUs (AMD EPYC).", "Its runs, timed or not, include those on its reference."]}}